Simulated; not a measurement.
{"formula": "BiOBr", "space_group": "P4/nmm", "property": "lattice thermal conductivity", "of": {"temperature_K": 600}, "method": {"name": "the phonons' Boltzmann equation with three-phonon, four-phonon and isotope scattering, and wave-like tunnelling between branches, on forces from r²SCAN+rVV10", "program": "The DFT code, phono3py 4.13 and FourPhonon 1.3, with our own scripts for the force constants", "known_error": "In our test of r²SCAN+rVV10 near 300 K on 14 crystals of layers or chains, and none of molecules, it was typically a factor of 1.4 from the measured value, and mostly too high."}, "notes": ["The conductivity is a mean over directions, for the perfect lattice as it is at 0 K, whether or not that survives to this temperature.", "The force constants were fitted to the forces in 108 randomly displaced supercells, with Born charges found by perturbation theory with r²SCAN.", "The strongest bonds set the cubic forces' share, which says little of a loosely held atom.", "The carriers' medians are weighted by the heat that each mode carries, and that of the free path needn't be the product of the other two. These medians follow whichever modes still carry the heat, so more scattering can raise them.", "Branches are counted from the lowest at each wavevector.", "The phonons' mesh has 2,023 wavevectors, and a listed mode's share of the heat is that of all its equivalent wavevectors together. The modes nearest Γ also stand for the longer waves that the mesh misses, so their shares, and those of the lowest frequencies, depend on the mesh. The four-phonon rates are sampled at random, so the lifetime and share of a mode that is scattered mostly that way can be far off.", "Tunnelling between branches is in the conductivity, and is left out of the shares of the heat and of the medians.", "Wavevectors q are in the reciprocal axes of the conventional cell.", "The vibrations are calculated without spin–orbit coupling, which can shift them with such heavy atoms.", "The remaining notes are on the crystal's structure and ground state.", "Without spin–orbit coupling, a wide gap in r²SCAN+rVV10 of an oxide of Bi is typically within about 10% of the measured edge of absorption.", "With spin–orbit coupling a gap in r²SCAN+rVV10 is usually too narrow, so it needn't be nearer the real one than the gap without."], "caution": "Some of these results are doubtful; see the notes after them.", "values": {"conductivity_W_per_m_K": 1.7, "conductivity_by_axis_W_per_m_K": {"a": 2.3, "b": 2.3, "c": null}, "isotopically_pure_conductivity_W_per_m_K": 1.7, "conductivity_in_100_nm_grains_W_per_m_K": 1.5, "frequency_below_which_heat_is_carried_in_100_nm_grains_cm-1": {"50%": 54, "90%": 322}, "percent_of_heat_by_the_lowest_three_branches_in_100_nm_grains": 65, "lattice_thermal_diffusivity_mm2_per_s": 0.88, "isochoric_heat_capacity_MJ_per_m3_K": 1.93, "heat_carriers": {"median_free_path_nm": 9.1, "median_speed_km_per_s": 1.8, "median_lifetime_ps": 5.0, "percent_of_heat_capacity_that_carries_half_the_heat": 2.8}, "frequency_below_which_heat_is_carried_cm-1": {"50%": 48, "90%": 310}, "percent_of_heat_by_frequency_cm-1": {"0 to 50": 52, "50 to 100": 26, "100 to 150": 8, "150 to 200": 0, "200 to 250": 0, "250 to 300": 3, "300 to 350": 4, "350 to 400": 4, "over 400": 3}, "percent_of_heat_by_branch": {"1": 23, "2": 19, "3": 27, "4": 3, "5": 2, "6": 2, "7 to 18": 25}, "modes_that_carry_the_most_heat": [{"branch": 3, "at": "q = (1/17, 0, 0)", "equivalent_wavevectors": 4, "frequency_cm-1": 19, "speed_km_per_s": 3.8, "lifetime_ps": 21, "percent_of_heat": 2.2}, {"branch": 3, "at": "q = (1/17, 0, 1/7)", "equivalent_wavevectors": 8, "frequency_cm-1": 23, "speed_km_per_s": 3.3, "lifetime_ps": 12, "percent_of_heat": 1.8}, {"branch": 2, "at": "q = (1/17, 0, 0)", "equivalent_wavevectors": 4, "frequency_cm-1": 13, "speed_km_per_s": 2.6, "lifetime_ps": 31, "percent_of_heat": 1.5}, {"branch": 3, "at": "q = (2/17, 1/17, 1/7)", "equivalent_wavevectors": 16, "frequency_cm-1": 45, "speed_km_per_s": 3.4, "lifetime_ps": 6.3, "percent_of_heat": 1.5}, {"branch": 3, "at": "q = (1/17, 1/17, 1/7)", "equivalent_wavevectors": 8, "frequency_cm-1": 31, "speed_km_per_s": 3.7, "lifetime_ps": 8.9, "percent_of_heat": 1.5}, {"branch": 1, "at": "q = (1/17, 0, 1/7)", "equivalent_wavevectors": 8, "frequency_cm-1": 11, "speed_km_per_s": 1.3, "lifetime_ps": 52, "percent_of_heat": 1.3}, {"branch": 3, "at": "q = (2/17, 1/17, 3/7)", "equivalent_wavevectors": 16, "frequency_cm-1": 47, "speed_km_per_s": 2.8, "lifetime_ps": 8.2, "percent_of_heat": 1.3}, {"branch": 3, "at": "q = (1/17, 1/17, 0)", "equivalent_wavevectors": 4, "frequency_cm-1": 29, "speed_km_per_s": 4.0, "lifetime_ps": 11, "percent_of_heat": 1.2}], "heat_capacity_weighted_anharmonic_linewidth_percent_of_frequency": 7.7, "cubic_forces_at_classical_thermal_displacements_percent_of_harmonic": 22, "four_phonon_percent_of_heat_carrying_phonons_scattering": 19, "tunnelling_percent_of_conductivity": 10}, "structure": {"origin_choice": 2, "cell": {"a": 3.919, "c": 8.161}, "sites": [["Bi", "2c", 0.25, 0.25, 0.1525], ["O", "2a", 0.75, 0.25, 0], ["Br", "2c", 0.25, 0.25, 0.6576]], "relaxed_in": "r²SCAN+rVV10", "starting_structure": "a measured one from the Crystallography Open Database"}, "ground_state": {"method": "r²SCAN+rVV10", "program": "dft", "energy_above_hull_meV_per_atom": 0, "magnetic_order": "none"}, "notes_on_the_results": {"notes": ["The lowest value by direction isn't settled, since much of it is tunnelling between modes, which this method overestimates across weakly bound layers or chains. So only the highest counts as a value.", "The conductivity would be 32% higher without four-phonon scattering, and 3% lower in the relaxation-time approximation.", "Our own correction for the longest sound waves, which phono3py's mesh samples poorly, gives 5% of the conductivity.", "The grains' walls are taken to scatter every phonon. The conductivity in grains includes 0.18 W/(m K) of tunnelling, which was calculated again with the walls' scattering added to the modes' widths.", "Tunnelling isn't calculated again for the mean values without four-phonon scattering and with one isotope of each element, but is held at 0.18 W/(m K).", "By the fitted force constants, the lowest optical mode at Γ is 63 cm⁻¹, moving the atoms mostly perpendicular to c, with 70% of its kinetic energy on Br and 29% on Bi; and the lowest mode of the waves that double the cell, at Z, is 21 cm⁻¹, moving the atoms mostly perpendicular to c, with 83% of its kinetic energy on Bi and 13% on Br. Under 40 cm⁻¹ the fit can be off by tens of cm⁻¹, and can hide a weak instability. A mode can be low because its atoms are heavy, so these shares needn't show which atom is held most loosely.", "At 600 K its phonons are strongly damped. Heat then also shifts their frequencies, which is left out, and can change the value by a third or more.", "A separate calculation of its harmonic spectrum, by frozen waves, found no imaginary mode at its own wavevectors."]}, "run_times": {"this_property": ["Drawing of randomly displaced supercells: 1 s on 4 vCPUs (AMD EPYC).", "r²SCAN+rVV10 single point, 112 runs: from 8 s (18 atoms, 12 k-points) to 21 s (30 atoms, 2×2×2 k-mesh) on 4 vCPUs (AMD EPYC), summing to 28 min.", "r²SCAN DFPT permittivity and Born charges with their ground state (6 atoms, 128 k-points, further k-points of its own for the field's response): 14 s on 4 vCPUs (AMD EPYC).", "phono3py and FourPhonon, phonon Boltzmann transport with three-phonon scattering and randomly sampled four-phonon processes, after a fit of force constants to given forces (6 atoms, 2,023 three-phonon q-points): 3.8 min on 16 vCPUs (AMD EPYC).", "Together these used 2.9 vCPU-hours."]}}